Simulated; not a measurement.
{"formula": "TaRu2P", "space_group": "Pnma", "property": "optical response and colour of a metal", "method": {"name": "r²SCAN", "program": "dft", "known_error": "In our tests on 21 metals, its reflectance near 633 nm missed the measured one by 4 percentage points in the median, but by 19 to 28 in copper, TiN and AuAl₂, and in an earlier test by 38 in VN."}, "notes": ["The spectrum is that of independent particles, without local fields or spin–orbit coupling. The free electrons' damping isn't calculated, but taken as 0.1 eV. The transitions between bands are smeared by 0.1 eV, and their lifetimes, which would smooth peaks and dips, are left out.", "A reflectance is a flat surface's at normal incidence, and the colour is that of its mirror reflection in daylight. They and ε are means over polarisations. The film is free-standing and has that mean ε, and the sunlight is AM1.5G. The sphere is far smaller than the wavelength, and a value for a range is a mean over photon energy.", "The lowest plasmon is taken as the first energy at which ε₁ rises through zero with an ε₂ under 2, or under 5 if that zero is sharp."], "structure": {"cell": {"a": 6.17, "b": 3.906, "c": 9.306}, "sites": [["Ta", "4c", 0.2441, 0.25, 0.1762], ["Ru", "4c", 0.3404, 0.25, 0.4787], ["Ru", "4c", 0.4519, 0.25, 0.9028], ["P", "4c", 0.0751, 0.25, 0.8326]], "relaxed_in": "r²SCAN", "starting_structure": "a guess, made by putting other elements into another crystal's structure, and relaxing or resizing it with learned potentials"}, "values": {"unscreened_plasma_energy_of_free_electrons_eV": 2.13, "least_unscreened_plasma_energy_over_polarisations_eV": 1.96, "polarisation_of_plasmon_and_onset": "along a", "lowest_plasmon_eV": null, "interband_onset_eV": null, "reflectance_percent": {"450 nm": 59, "550 nm": 57, "633 nm": 56, "650 nm": 56}, "permittivity_at_633_nm": {"ε1": 22, "ε2": 32}, "interband_ε2": {"0.5 eV": 19, "0.75 eV": 17, "1 eV": 20, "1.25 eV": 22, "1.5 eV": 30, "2 eV": 32, "3 eV": 31, "5 eV": 12}, "colour_CIELAB": {"L*": 80, "a*": 0, "b*": -2, "C*": 2}, "sunlight_absorbed_by_an_opaque_piece_percent": 44, "daylight_through_a_10_nm_film_percent": 12, "width_of_hyperbolic_range_eV": 0.0, "absorption_of_a_small_sphere_in_water_um2_per_um3": {"400 to 700 nm": 6.4, "700 to 1350 nm": 2.0}, "mean_interband_ε2_from_800_to_2500_nm": 21}, "ground_state": {"method": "r²SCAN", "program": "dft", "energy_above_hull_meV_per_atom": 0, "magnetic_order": "none"}, "notes_on_the_results": {"notes": ["The free electrons' plasma energy is 2.13 eV (2.4 along a, 2.1 along b and 2.0 along c). The plasmon is given for light polarised along a, where the crystal conducts best. That polarisation's ε₁ first rises through zero at 0.32 eV, but with an ε₂ of 41 that is too damped to count as a plasmon. That polarisation has no plasmon up to 24 eV.", "Up to 8 eV, the mean ε₂ of the transitions between bands has a local peak of 35 at 2.7 eV. For light polarised along a, the ε₂ of the transitions between bands is already over 1 at 0.3 eV, the lowest energy that is looked at, so no onset is given.", "At 633 nm, depending on the polarisation, it reflects 53% along a, 57% along b and 59% along c, a contrast of 6 points.", "The absorption of a small sphere of it in water has no strong, clear peak between 0.5 and 5 eV, but rises to 43 μm² per μm³ by 5 eV. The sphere's plasmon needs ε₁ near −3.5 and a small ε₂.", "From 2.91 eV to 3.39 eV, ε₁ is negative for one polarisation and positive for another, and that is the widest of several such stretches. But to count as hyperbolic it has to be larger in size than ε₂ in both, and no such range is 0.05 eV wide. Within that stretch it comes nearest at 3.26 eV, where ε is 2.5 + 29i along a, −0.51 + 24i along b and −2.7 + 31i along c."]}, "run_times": {"this_property": ["r²SCAN single point with independent-particle optics (16 atoms, 288 k-points, 144-point k-mesh for the optics, 232 bands, k·p interpolation between the k-points): 3.5 min on 4 vCPUs (AMD EPYC)."]}}